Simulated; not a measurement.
{"formula": "Pb2Te3", "space_group": "C2/c", "property": "refractive index and optical absorption", "method": {"name": "r²SCAN+rVV10 by independent particles, moved to HSE06's gap, without excitons, local fields, phonons or spin–orbit coupling", "program": "dft", "known_error": "In our test on PbTe, whose gap spin–orbit coupling nearly closes, this method falsely made it a solar cell of 28% efficiency."}, "notes": ["Local fields, which are strong in a molecule or a molecular ion, would lower the index most along its bonds, and can halve the birefringence. If p, d or f levels of Pb and Te form a band edge, spin–orbit coupling mixes them, which can brighten a weak or forbidden transition, though not one that parity forbids, and can shrink the spread between polarisations.", "The onsets share the error of HSE06's gap. In our tests on 56 compounds of Tl, Pb or Bi, HSE06 without spin–orbit coupling missed the measured gap by 0.5 eV on average, and was usually too wide.", "Coordinates of k are in the reciprocal axes of the conventional cell.", "The remaining notes are on the crystal's structure and ground state.", "The ground state's two gaps alone don't show whether spin–orbit coupling has inverted the bands.", "Without spin–orbit coupling, the gap in r²SCAN+rVV10 of a compound of Pb, Bi or Po can be far wider than the real one, as it is in PbTe and Bi₂Te₃.", "With spin–orbit coupling a gap in r²SCAN+rVV10 is usually too narrow, unless the bands are inverted, so it needn't be nearer the real one than the gap without."], "caution": "Some of these results are doubtful; see the notes after them.", "values": {"refractive_index_at_long_wavelengths": 4.28, "electronic_permittivity": 18.3, "refractive_index_at_589_nm": 5.29, "refractive_index_at_589_nm_by_polarisation": {"at 52° from a": 4.89, "at 34° from c": 5.28, "along b": 5.67}, "birefringence_at_long_wavelengths": 0.49, "birefringence_at_589_nm": 0.775, "abbe_number": null, "onset_of_direct_absorption_at_1_per_μm_eV": 0.88, "onset_above_band_gap_eV": 0.06, "onset_of_direct_absorption_at_10_per_μm_eV": 1.54, "direct_absorption_at_589_nm_per_μm": 46, "efficiency_of_an_ideal_solar_cell_0.5_μm_thick_by_direct_absorption_percent": 24.9}, "structure": {"cell": {"a": 10.851, "b": 6.929, "c": 9.531, "beta": 108.24}, "sites": [["Pb", "8f", 0.1175, 0.1962, 0.1204], ["Te", "4e", 0, 0.8515, 0.25], ["Te", "8f", 0.166, 0.4003, 0.4332]], "relaxed_in": "r²SCAN+rVV10", "starting_structure": "a calculated one from the Alexandria database"}, "ground_state": {"method": "r²SCAN+rVV10", "program": "dft", "energy_above_hull_meV_per_atom": 78, "magnetic_order": "none"}, "notes_on_the_results": {"notes": ["Spin–orbit coupling takes much of HSE06's gap, so this spectrum, which lacks it, may be far from the real one.", "Every transition is moved up by 0.23 eV, which makes the least direct gap 0.84 eV, as in HSE06. The band gap in HSE06 is 0.82 eV, and without phonons nothing is absorbed between the two.", "The transition across r²SCAN+rVV10's least direct gap, at a point near k = (0.85, 0.25, 0.14), is weak: its Kane energy 2|p|²/m is 0.64 eV, as a mean over polarisations. The first transition at that point whose mean Kane energy is 1 eV or more lies 0.89 eV higher.", "Some polarisation reaches 1 per μm at 0.86 eV, and at 1.17 eV all of them do, a spread of 0.31 eV. The first polarisation lies at 33° from a and the last at 39° from c, 78° apart.", "Up to 8 eV, the mean ε₂, smoothed, has a peak of 28 at 2.5 eV.", "Light of 589 nm lies above the direct gap, so the index there is the real part of a complex one, which we haven't tested and which can change fast with the wavelength. The mean index doesn't rise from 656 nm to 486, where it is 5.72 and 4.56, so it has no Abbe number.", "Sunlight (AM1.5G) offers 53.0 mA/cm² above the band gap of 0.82 eV, of which a film 500 nm thick on a mirror, with no reflection at its front, absorbs 50.2. With only the radiative loss of a perfect absorber with that gap, a film's efficiency would be 24.9%.", "Spin–orbit coupling, which is left out, narrows the least direct gap by 0.37 eV, and may move the onsets by as much. A solar cell's efficiency could be far from this one.", "Spin–orbit coupling may invert these bands, which would make this spectrum's edge false."]}, "run_times": {"this_property": ["HSE06 single point with band energies (10 atoms, 48 k-points, bands at 9 k-points): 48 s on 16 vCPUs (AMD EPYC).", "r²SCAN+rVV10 single point with independent-particle optics (10 atoms, 108 k-points, 59 empty bands): 14 min on 4 vCPUs (AMD EPYC).", "r²SCAN+rVV10 single point with independent-particle optics (10 atoms, 108 k-points, 1 k-point for the optics, 17 empty bands): 14 s on 16 vCPUs (AMD EPYC).", "Together these used 73 vCPU-minutes."]}}